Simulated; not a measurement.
{"formula": "LaAlTe3", "space_group": "C2/m", "property": "lattice thermal conductivity", "of": {"temperature_K": 300}, "method": {"name": "the phonons' Boltzmann equation with three-phonon, four-phonon and isotope scattering, and wave-like tunnelling between branches, on forces from r²SCAN+rVV10", "program": "The DFT code, phono3py 4.13 and FourPhonon 1.3, with our own scripts for the force constants", "known_error": "In our test of r²SCAN near 300 K on 44 crystals that are bonded in three dimensions, it lay typically 13% above single crystals' measured values and 50% above polycrystals', and one in ten was off by a factor of 2."}, "notes": ["The crystal is taken as perfectly ordered, and any mixing of its elements on one kind of site, as in a solid solution, would usually lower the conductivity, and greatly if their masses differ widely.", "The conductivity is a mean over directions, for the perfect lattice as it is at 0 K, whether or not that survives to this temperature.", "The force constants were fitted to the forces in 142 randomly displaced supercells, with Born charges found by perturbation theory with r²SCAN.", "The strongest bonds set the cubic forces' share, which says little of a loosely held atom.", "The carriers' medians are weighted by the heat that each mode carries, and that of the free path needn't be the product of the other two. These medians follow whichever modes still carry the heat, so more scattering can raise them.", "Branches are counted from the lowest at each wavevector.", "The phonons' mesh has 910 wavevectors, and a listed mode's share of the heat is that of all its equivalent wavevectors together. The modes nearest Γ also stand for the longer waves that the mesh misses, so their shares, and those of the lowest frequencies, depend on the mesh.", "Tunnelling between branches is in the conductivity, and is left out of the shares of the heat and of the medians.", "An element's sites are numbered in the order in which the structure lists them.", "Wavevectors q are in the reciprocal axes of the conventional cell.", "The values leave out spin–orbit coupling.", "The remaining notes are on the crystal's structure and ground state.", "Without spin–orbit coupling, a narrow gap in r²SCAN+rVV10 of a compound of Sb, Te, Hg or Tl can be too wide as well as too narrow."], "structure": {"cell": {"a": 13.844, "b": 9.915, "c": 4.786, "beta": 90.35}, "sites": [["La", "4i", 0.233, 0, 0.7628], ["Al", "4g", 0, 0.3128, 0], ["Te", "4i", 0.3976, 0, 0.2605], ["Te", "8j", 0.1415, 0.1972, 0.2606]], "relaxed_in": "r²SCAN+rVV10", "starting_structure": "a calculated one from the Alexandria database"}, "values": {"conductivity_W_per_m_K": 1.6, "conductivity_by_axis_W_per_m_K": {"a": 1.5, "b": 1.5, "c": 1.7}, "principal_conductivities_W_per_m_K": [1.3, 1.5, 1.8], "isotopically_pure_conductivity_W_per_m_K": 1.6, "conductivity_in_100_nm_grains_W_per_m_K": 1.1, "conductivity_by_axis_within_one_100_nm_grain_W_per_m_K": {"a": 0.96, "b": 1.2, "c": 1.2}, "frequency_below_which_heat_is_carried_in_100_nm_grains_cm-1": {"50%": 41, "90%": 106}, "percent_of_heat_by_the_lowest_three_branches_in_100_nm_grains": 59, "lattice_thermal_diffusivity_mm2_per_s": 1.3, "isochoric_heat_capacity_MJ_per_m3_K": 1.2, "heat_carriers": {"median_free_path_nm": 28, "median_speed_km_per_s": 1.7, "median_lifetime_ps": 13, "percent_of_heat_capacity_that_carries_half_the_heat": 0.86}, "frequency_below_which_heat_is_carried_cm-1": {"50%": 31, "90%": 92}, "percent_of_heat_by_frequency_cm-1": {"0 to 20": 32, "20 to 40": 31, "40 to 60": 14, "60 to 80": 10, "80 to 100": 5, "100 to 120": 3, "120 to 140": 2, "over 140": 4}, "percent_of_heat_by_branch": {"1": 22, "2": 24, "3": 25, "4": 4, "5": 2, "6": 2, "7 to 30": 21}, "modes_that_carry_the_most_heat": [{"branch": 3, "at": "q = (1/5, 0, 0)", "equivalent_wavevectors": 2, "frequency_cm-1": 17, "speed_km_per_s": 3.8, "lifetime_ps": 92, "percent_of_heat": 4.7}, {"branch": 3, "at": "q = (0, 0, 1/13)", "equivalent_wavevectors": 2, "frequency_cm-1": 18, "speed_km_per_s": 3.7, "lifetime_ps": 56, "percent_of_heat": 3.1}, {"branch": 3, "at": "q = (0, 1/7, 0)", "equivalent_wavevectors": 2, "frequency_cm-1": 18, "speed_km_per_s": 3.8, "lifetime_ps": 41, "percent_of_heat": 2.0}, {"branch": 1, "at": "q = (1/5, 0, −1/13)", "equivalent_wavevectors": 2, "frequency_cm-1": 11, "speed_km_per_s": 1.5, "lifetime_ps": 220, "percent_of_heat": 1.6}, {"branch": 3, "at": "q = (0, 1/7, 1/13)", "equivalent_wavevectors": 4, "frequency_cm-1": 27, "speed_km_per_s": 3.7, "lifetime_ps": 19, "percent_of_heat": 1.6}, {"branch": 2, "at": "q = (1/5, 0, 0)", "equivalent_wavevectors": 2, "frequency_cm-1": 11, "speed_km_per_s": 2.3, "lifetime_ps": 86, "percent_of_heat": 1.6}, {"branch": 3, "at": "q = (1/5, 1/7, 0)", "equivalent_wavevectors": 4, "frequency_cm-1": 23, "speed_km_per_s": 3.3, "lifetime_ps": 25, "percent_of_heat": 1.6}, {"branch": 2, "at": "q = (0, 0, 1/13)", "equivalent_wavevectors": 2, "frequency_cm-1": 12, "speed_km_per_s": 2.4, "lifetime_ps": 62, "percent_of_heat": 1.4}], "heat_capacity_weighted_anharmonic_linewidth_percent_of_frequency": 2.1, "cubic_forces_at_classical_thermal_displacements_percent_of_harmonic": 18, "four_phonon_percent_of_heat_carrying_phonons_scattering": 6, "tunnelling_percent_of_conductivity": 8}, "ground_state": {"method": "r²SCAN+rVV10", "program": "dft", "energy_above_hull_meV_per_atom": 68, "magnetic_order": "none"}, "notes_on_the_results": {"notes": ["The direction of the lowest principal value lies 35° from a.", "The conductivity would be 6% higher without four-phonon scattering, and unchanged in the relaxation-time approximation.", "Our own correction for the longest sound waves, which phono3py's mesh samples poorly, gives 12% of the conductivity.", "The grains' walls are taken to scatter every phonon. The conductivity in grains includes 0.13 W/(m K) of tunnelling, which was calculated again with the walls' scattering added to the modes' widths. The values by axis within one grain include tunnelling.", "Tunnelling isn't calculated again for the mean values without four-phonon scattering and with one isotope of each element, but is held at 0.13 W/(m K).", "By the fitted force constants, the lowest optical mode at Γ is 49 cm⁻¹, with 89% of its kinetic energy on Te (78% on Te2 and 12% on Te1); and the lowest mode of the waves that double the cell, at the zone-boundary point q = (1, 0, 0), is 18 cm⁻¹, with 82% of its kinetic energy on Te (79% on Te2) and 17% on La. Under 40 cm⁻¹ the fit can be off by tens of cm⁻¹, and can hide a weak instability. A mode can be low because its atoms are heavy, so these shares needn't show which atom is held most loosely.", "A separate calculation of its harmonic spectrum, by frozen waves, found no imaginary mode at its own wavevectors."]}, "run_times": {"this_property": ["Drawing of randomly displaced supercells: 1 s on 4 vCPUs (Intel Xeon).", "r²SCAN+rVV10 single point, 146 runs: from 5 s (40 atoms, 4 k-points) to 42 s (40 atoms, 8 k-points) on 16 vCPUs, summing to 38 min.", "r²SCAN DFPT permittivity and Born charges with their ground state (10 atoms, 80 k-points, further k-points of its own for the field's response): 64 s on 16 vCPUs (Intel Xeon).", "phono3py and FourPhonon, phonon Boltzmann transport with three-phonon scattering and randomly sampled four-phonon processes, after a fit of force constants to given forces (10 atoms, 910 three-phonon q-points): 4.5 min on 16 vCPUs (AMD EPYC).", "Together these used 12 vCPU-hours."]}}